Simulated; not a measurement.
{"step": "PH* → H* + P*", "face": "Pt(111)", "about": "Part of a network of reactions for the thermal atomic layer deposition of Pt on itself. The slab was cut from the crystal at rev-vdW-DF2's lattice (a = 3.954 Å), and is 6.8 Å thick, with its lowest 50% of atoms held. In rev-vdW-DF2's tests of this slab with Cl, CO and an adatom, a finer k-mesh than the energies' moved an energy of adsorption by up to 0.02 eV (1.5%), a wider cell (where the site was the same) by 0.03 eV (1.7%), and more held layers by 0.04 eV (2.7%), where the percentages are of those energies' mean size.", "method": "Plane-wave PAW DFT in our DFT code. rev-vdW-DF2 made the structures and vibrations, from starts that learned potentials proposed, and r²SCAN+rVV10, optB88-vdW and RPBE are single points on those structures. optB88-vdW is close kin to rev-vdW-DF2, so their agreement shows little, and RPBE has no dispersion, so it binds large fragments too weakly. A star marks what is adsorbed. Each fragment is alone in its cell on a clean face, where a film that grows is crowded and rough. Energies are electronic, with no zero-point energy unless they say so. The slab is Pt76, with its lowest 38 atoms held, in a cell of 1.29 nm² by 22.5 Å, with a dipole correction. Its k-mesh is 2×2 shifted for structures and 3×3 shifted for energies, which are extrapolated from a Gaussian smearing of 0.2 eV. Each energy had a search for lower electronic states. rev-vdW-DF2's also tested for a magnet, and the other methods have spin only where it found one. Wavenumbers are with the slab held still, so by the reduced mass the stretch of a bond to one of its atoms is too low, by up to about half where that atom is much the lighter. Reactants and products are each at their lowest found, and apart, from runs that aren't among those timed here. Atoms count as bonded within 1.22 times the sum of their covalent radii plus 0.1 Å, and hollows of different stacking aren't told apart.", "search": "The learned potential PET-MAD began 18 scans and 40 guesses with the bonds half made, and refined the lowest, which it also tried at 24 other places. Another learned potential climbed from 32 copies of the lowest tops. DFT tried 2 of the lowest paths, and a lower one may exist. Moves between sites and conformers are taken to be faster than the step. One calculator jumped between all these structures, which is the likely cause of any warning on its trajectory's energy.", "known_errors": ["Against 15 barriers of small molecules on Ru, Rh, Ir and NiAl, derived from measurements (three are those of functionals that match molecular beams, one of them RPBE), the mean absolute error was 0.41 eV (46% of the mean size) in rev-vdW-DF2, 0.50 (55%) in r²SCAN+rVV10, 0.35 (39%) in optB88-vdW and 0.16 (18%) in RPBE. On average rev-vdW-DF2 put the 7 from the gas 0.56 eV (77%) too low, the 5 splittings on the surface 0.29 eV (31%) too low and the 3 recombinations 0.28 eV (22%) too high. In rev-vdW-DF2, 29 differences between them of over 0.2 eV (0.87 on average) were 58% off, and 86% had the right sign. So rev-vdW-DF2 missed our pass mark (0.2 eV and 25%, with differences under 50% off and 85% right in sign). RPBE met it. Trends between faces are barely tested. No measured case had a halogen, a precursor or a large ligand, or was on Mo or a silicide.", "A random 162 steps were searched again on PET-MAD alone, about three times as hard and from another seed. In rev-vdW-DF2 its top was over 0.1 eV lower (about 14% of a typical barrier) in 24, and that much higher in 11. Only 10 of the lower ones were converged saddles that lead to the products, and those were at most 0.5 eV lower.", "As a test of the program alone, VASP made r²SCAN+rVV10 single points on the same structures for 1099 steps of smaller fragments without spin. Its barriers differed from our DFT code's by a mean 0.004 eV (0.6% of their mean size), and by at most 0.03."], "outcome": "The top is a saddle that was converged on DFT's forces, with a negative curvature along its mode. DFT relaxations from its two sides gave the structures before and after it. Those could stop at 0.05 eV/Å, so either may be a shelf and no true minimum. The saddle's mode hardly changes the reacting P–H distance, so it's mainly another motion, such as a turn, a slide or an approach to the slab.", "top_above_the_reactants_eV": {"rev-vdW-DF2": 0.52, "r²SCAN+rVV10": 0.63, "optB88-vdW": 0.52, "RPBE": 0.53, "range": "0.11 eV, 20% of their mean size (0.11 eV without RPBE)"}, "reaction_energy_eV": {"rev-vdW-DF2": -0.48, "r²SCAN+rVV10": -0.43, "optB88-vdW": -0.45, "RPBE": -0.45, "range": "0.05 eV, 11% of their mean size (0.05 eV without RPBE)", "signs": "agree"}, "rates": {"about": "By transition-state theory, at kT/h over the highest in free energy of the top and the two sides, with no tunnelling, diffusion or count of equivalent paths. Where two fragments meet, a constant is per site, and is to be multiplied by both coverages. The adsorbate's atoms vibrate harmonically on a rigid slab, with imaginary modes and those under 50 cm⁻¹ raised to that, which understates the entropy of what is loosely bound.", "°C": [200, 300, 400], "forward": {"rev-vdW-DF2_zero_point_change_to_the_top_eV": -0.06, "rev-vdW-DF2_prefactor_over_the_top_at_300_°C_per_s": "1.4e+13", "log10_rate_constant_per_s": {"rev-vdW-DF2": [8.2, 9.1, 9.7], "r²SCAN+rVV10": [7.0, 8.2, 8.9], "optB88-vdW": [8.1, 9.1, 9.7], "RPBE": [8.1, 9.0, 9.7], "range": [1.2, 0.9, 0.8], "range_without_RPBE": [1.2, 0.9, 0.8]}}, "backward": {"rev-vdW-DF2_zero_point_change_to_the_top_eV": 0.02, "rev-vdW-DF2_prefactor_over_the_top_at_300_°C_per_s": "1.1e+13", "log10_rate_constant_per_s": {"rev-vdW-DF2": [2.2, 4.1, 5.5], "r²SCAN+rVV10": [1.6, 3.7, 5.1], "optB88-vdW": [2.4, 4.3, 5.7], "RPBE": [2.4, 4.3, 5.6], "range": [0.8, 0.6, 0.6], "range_without_RPBE": [0.8, 0.6, 0.6]}}}, "in_rev-vdW-DF2": {"apart": {"PH*": "P to 3 Pt", "H*": "H to 3 Pt", "P*": "P to 3 Pt"}, "along_the_path": {"before": {"eV_against_the_top_on_the_structures_mesh": -0.5, "parting_P1–H2_Å": 1.43, "bonded": "P to 3 Pt"}, "top": {"eV_against_the_top_on_the_structures_mesh": 0.0, "parting_P1–H2_Å": 1.46, "bonded": "P to 3 Pt"}, "after": {"eV_against_the_top_on_the_structures_mesh": -0.83, "parting_P1–H2_Å": 3.56, "bonded": "P to 3 Pt; H to 3 Pt"}}, "at_the_top": {"bonds_to_the_slab_Å": {"P1–Pt(s)": [2.25, 2.25, 2.39]}, "own_bonds_Å": {"P1–H2": 1.46}, "bader_charge_e": 0.37, "bader_charges_e": {"P1": 0.62, "H2": -0.26}, "work_function_eV": {"clean": 5.95, "with_it": 5.67}, "d_band_centre_of_the_bonded_atoms_when_clean_eV": -2.18, "largest_move_of_a_slab_atom_Å": 0.18, "wavenumbers_cm-1": "607i 202 295 323 525 2052", "structure_Å": "P1 0.00 0.00 1.57; H2 1.25 0.14 2.32; Pt(s) 1.86 0.22 0.08; Pt(s) -0.50 -1.62 0.09; Pt(s) -0.86 1.46 0.09"}}, "run_times": ["a search for a fragment's poses with the learned potential PET-MAD (78 atoms): 236 s on 16 vCPUs (Intel Xeon).", "a search for a step's saddles with the learned potential PET-MAD (78 atoms): 1,103 s on 16 vCPUs (AMD EPYC).", "rev-vdW-DF2 search for a saddle and its ends in our DFT code, with the learned potential PET-MAD choosing the steps (78 atoms): 2,167 s on 16 vCPUs (Intel Xeon).", "rev-vdW-DF2 relaxation of a slab in our DFT code (76 atoms): 85 s on 16 vCPUs (Intel Xeon).", "rev-vdW-DF2 single point on a slab in our DFT code, with a search for lower electronic states, 3 runs (76 to 78 atoms): 46 to 608 s each on 16 vCPUs (AMD EPYC, Intel Xeon).", "r²SCAN+rVV10 single point on a slab in our DFT code, with a search for lower electronic states, 2 runs (76 to 78 atoms): 208 to 221 s each on 16 vCPUs (AMD EPYC).", "optB88-vdW single point on a slab in our DFT code, with a search for lower electronic states, 2 runs (76 to 78 atoms): 71 to 78 s each on 16 vCPUs (AMD EPYC).", "RPBE single point on a slab in our DFT code, with a search for lower electronic states, 2 runs (76 to 78 atoms): 78 to 136 s each on 16 vCPUs (AMD EPYC, Intel Xeon).", "searches for saddles and their ends with a learned potential, and not DFT (78 atoms): 17 s on one shared H100.", "rev-vdW-DF2 force constants of an adsorbate by finite differences in our DFT code (78 atoms): 310 s on 16 vCPUs (AMD EPYC)."]}